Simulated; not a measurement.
{"step": "SiBrCl2* → SiBrCl* + Cl*", "face": "HfSi(210)", "about": "Part of a network of reactions for the thermal atomic layer deposition of HfSi on itself. The slab was cut from the crystal at rev-vdW-DF2's lattice (a = 6.878, b = 3.778, c = 5.234 Å), and is 6.0 Å thick, with its lowest 42% of atoms held and Si outermost. In rev-vdW-DF2 it had the lowest surface energy of 39 endings of 9 low-index faces that aren't polar, each in its smallest cell, at chemical potentials midway between those of the film's equilibria with its two neighbouring solids. In rev-vdW-DF2's tests of this slab with Cl, CO and an adatom, a finer k-mesh than the energies' moved an energy of adsorption by up to 0.004 eV (0.2%), a wider cell (where the site was the same) by 0.009 eV (0.5%), and more held layers by 0.07 eV (4.1%), where the percentages are of those energies' mean size.", "method": "Plane-wave PAW DFT in our DFT code. rev-vdW-DF2 made the structures and vibrations, from starts that learned potentials proposed, and r²SCAN+rVV10, optB88-vdW and RPBE are single points on those structures. optB88-vdW is close kin to rev-vdW-DF2, so their agreement shows little, and RPBE has no dispersion, so it binds large fragments too weakly. A star marks what is adsorbed. Each fragment is alone in its cell on a clean face, where a film that grows is crowded and rough. Energies are electronic, with no zero-point energy unless they say so. The slab is Hf24Si24, with its lowest 20 atoms held, in a cell of 1.07 nm² by 22.5 Å, with a dipole correction. Its k-mesh is 2×2 shifted for structures and 3×3 for energies, which are extrapolated from a Gaussian smearing of 0.2 eV. Each energy had a search for lower electronic states. rev-vdW-DF2's also tested for a magnet, and the other methods have spin only where it found one. Wavenumbers are with the slab held still, so by the reduced mass the stretch of a bond to one of its atoms is too low, by up to about half where that atom is much the lighter. Reactants and products are each at their lowest found, and apart, from runs that aren't among those timed here. Atoms count as bonded within 1.22 times the sum of their covalent radii plus 0.1 Å, and hollows of different stacking aren't told apart.", "search": "The learned potential PET-MAD began 18 scans and 40 guesses with the bonds half made, and refined the lowest, which it also tried at 24 other places. Another learned potential climbed from 32 copies of the lowest tops. DFT tried 4 of the lowest paths, and a lower one may exist. Moves between sites and conformers are taken to be faster than the step. One calculator jumped between all these structures, which is the likely cause of any warning on its trajectory's energy.", "known_errors": ["Against 15 barriers of small molecules on Ru, Rh, Ir and NiAl, derived from measurements (three are those of functionals that match molecular beams, one of them RPBE), the mean absolute error was 0.41 eV (46% of the mean size) in rev-vdW-DF2, 0.50 (55%) in r²SCAN+rVV10, 0.35 (39%) in optB88-vdW and 0.16 (18%) in RPBE. On average rev-vdW-DF2 put the 7 from the gas 0.56 eV (77%) too low, the 5 splittings on the surface 0.29 eV (31%) too low and the 3 recombinations 0.28 eV (22%) too high. In rev-vdW-DF2, 29 differences between them of over 0.2 eV (0.87 on average) were 58% off, and 86% had the right sign. So rev-vdW-DF2 missed our pass mark (0.2 eV and 25%, with differences under 50% off and 85% right in sign). RPBE met it. Trends between faces are barely tested. No measured case had a halogen, a precursor or a large ligand, or was on Mo or a silicide.", "A random 162 steps were searched again on PET-MAD alone, about three times as hard and from another seed. In rev-vdW-DF2 its top was over 0.1 eV lower (about 14% of a typical barrier) in 24, and that much higher in 11. Only 10 of the lower ones were converged saddles that lead to the products, and those were at most 0.5 eV lower.", "As a test of the program alone, VASP made r²SCAN+rVV10 single points on the same structures for 1099 steps of smaller fragments without spin. Its barriers differed from our DFT code's by a mean 0.004 eV (0.6% of their mean size), and by at most 0.03."], "outcome": "The top is a saddle that was converged on DFT's forces, with a negative curvature along its mode. DFT relaxations from its two sides gave the structures before and after it. Those could stop at 0.05 eV/Å, so either may be a shelf and no true minimum.", "top_above_the_reactants_eV": {"rev-vdW-DF2": 0.1, "r²SCAN+rVV10": 0.14, "optB88-vdW": 0.08, "RPBE": 0.09, "range": "0.06 eV, 59% of their mean size (0.06 eV without RPBE)"}, "reaction_energy_eV": {"rev-vdW-DF2": -0.37, "r²SCAN+rVV10": -0.32, "optB88-vdW": -0.37, "RPBE": -0.29, "range": "0.08 eV, 24% of their mean size (0.05 eV without RPBE)", "signs": "agree"}, "rates": {"about": "By transition-state theory, at kT/h over the highest in free energy of the top and the two sides, with no tunnelling, diffusion or count of equivalent paths. Where two fragments meet, a constant is per site, and is to be multiplied by both coverages. The adsorbate's atoms vibrate harmonically on a rigid slab, with imaginary modes and those under 50 cm⁻¹ raised to that, which understates the entropy of what is loosely bound.", "°C": [200, 300, 400], "forward": {"rev-vdW-DF2_zero_point_change_to_the_top_eV": -0.01, "rev-vdW-DF2_prefactor_over_the_top_at_300_°C_per_s": "4.6e+12", "log10_rate_constant_per_s": {"rev-vdW-DF2": [11.7, 11.9, 12.0], "r²SCAN+rVV10": [11.3, 11.5, 11.7], "optB88-vdW": [11.9, 12.0, 12.1], "RPBE": [11.8, 12.0, 12.1], "range": [0.6, 0.5, 0.4], "range_without_RPBE": [0.6, 0.5, 0.4]}}, "backward": {"rev-vdW-DF2_zero_point_change_to_the_top_eV": 0.0, "rev-vdW-DF2_prefactor_over_the_top_at_300_°C_per_s": "2.4e+12", "log10_rate_constant_per_s": {"rev-vdW-DF2": [7.4, 8.3, 8.9], "r²SCAN+rVV10": [7.4, 8.3, 8.9], "optB88-vdW": [7.5, 8.3, 8.9], "RPBE": [8.3, 9.0, 9.5], "range": [0.9, 0.7, 0.6], "range_without_RPBE": [0.1, 0.0, 0.0]}}}, "in_rev-vdW-DF2": {"apart": {"SiBrCl2*": "Cl to 1 Hf; Si to 1 Hf; Br to 1 Hf", "Cl*": "Cl to 1 Hf", "SiBrCl*": "Cl to 1 Hf; Si to 2 Hf; Br to 1 Hf"}, "along_the_path": {"before": {"eV_against_the_top_on_the_structures_mesh": -0.09, "parting_Si2–Cl3_Å": 2.3, "bonded": "Si to 1 Hf; Cl to 1 Hf; Br to 1 Hf"}, "top": {"eV_against_the_top_on_the_structures_mesh": 0.0, "parting_Si2–Cl3_Å": 2.85, "bonded": "Si to 1 Hf; Cl to 1 Hf; Br to 1 Hf"}, "after": {"eV_against_the_top_on_the_structures_mesh": -0.26, "parting_Si2–Cl3_Å": 4.41, "bonded": "Si to 2 Hf and 1 Si; Cl to 1 Hf; Br to 1 Hf"}}, "at_the_top": {"bonds_to_the_slab_Å": {"Si2–Hf(s)": [2.58], "Cl3–Hf(s)": [2.47], "Br4–Hf(s)": [2.79]}, "own_bonds_Å": {"Cl1–Si2": 2.08, "Si2–Br4": 2.42}, "bader_charge_e": -0.92, "bader_charges_e": {"Cl1": -0.72, "Si2": 1.02, "Cl3": -0.63, "Br4": -0.59}, "work_function_eV": {"clean": 4.4, "with_it": 4.93}, "d_band_centre_of_the_bonded_atoms_when_clean_eV": 1.4, "largest_move_of_a_slab_atom_Å": 0.27, "wavenumbers_cm-1": "94i 39 45 62 94 107 123 134 164 258 292 506", "structure_Å": "Cl1 0.00 0.00 3.41; Si2 -1.02 -0.47 1.65; Cl3 -1.33 -3.24 2.24; Br4 -3.28 0.06 2.37; Hf(s) -0.50 -0.48 -0.87; Hf(s) -1.15 -3.72 -0.18; Hf(s) -3.52 0.87 -0.29"}}, "run_times": ["a search for a fragment's poses with the learned potential PET-MAD (52 atoms): 254 s on 16 vCPUs (AMD EPYC).", "a search for a step's saddles with the learned potential PET-MAD (52 atoms): 216 s on 16 vCPUs (AMD EPYC).", "rev-vdW-DF2 search for a saddle and its ends in our DFT code, with the learned potential PET-MAD choosing the steps, 2 runs (52 atoms): 395 to 893 s each on 16 vCPUs (AMD EPYC, Intel Xeon).", "rev-vdW-DF2 relaxation of a slab in our DFT code (48 atoms): 69 s on 16 vCPUs (Intel Xeon).", "rev-vdW-DF2 single point on a slab in our DFT code, with a search for lower electronic states, 3 runs (48 to 52 atoms): 25 to 599 s each on 16 vCPUs (Intel Xeon).", "r²SCAN+rVV10 single point on a slab in our DFT code, with a search for lower electronic states, 2 runs (48 to 52 atoms): 73 to 90 s each on 16 vCPUs (AMD EPYC).", "optB88-vdW single point on a slab in our DFT code, with a search for lower electronic states, 2 runs (48 to 52 atoms): 37 to 50 s each on 16 vCPUs (AMD EPYC).", "RPBE single point on a slab in our DFT code, with a search for lower electronic states, 2 runs (48 to 52 atoms): 22 to 24 s each on 16 vCPUs (AMD EPYC).", "searches for saddles and their ends with a learned potential, and not DFT (52 atoms): 21 s on one shared H100.", "rev-vdW-DF2 force constants of an adsorbate by finite differences in our DFT code (52 atoms): 504 s on 16 vCPUs (Intel Xeon)."]}